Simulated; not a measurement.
{"property": "core-level binding energies and their shifts (XPS)", "surface": "bare MgO(100)", "species": "Ru(EtCp)2 (bis(ethylcyclopentadienyl)ruthenium), adsorbed whole. No atom of it is within bonding distance of the surface, and it has no ordinary hydrogen bond.", "structure_from": "r²SCAN+rVV10 in our DFT code relaxed it, after a search with a learned potential. It's the lowest structure found in which the adsorbate stays whole, and its reactions, which may lead lower, weren't searched for. In that functional it lies at -0.84 eV from the clean slab and the free adsorbate.", "series": ["Core levels after adsorption of compounds of Ru on bare MgO(100), changing the ligands", "Core levels after adsorption of Ru(EtCp)2 on bare oxides, changing the oxide"], "slab": "The slab was cut from the bulk crystal, with 3 planes, of which the lowest is held. Its back is bare and relaxed. Here its cell has 48 Mg, 48 O, Ru, 14 C and 18 H in all, on 1.41 nm², which makes 0.71 of the added species per nm².", "definition": "A binding energy is the energy that takes one electron out of that atom's core shell, with the other electrons relaxed and the nuclei held, as in the main line of an X-ray photoelectron spectrum (XPS). It counts from the clean face's vacuum level, with the substrate's own lines held where they are on the clean face, as spectra are aligned in practice. A measured spectrum counts from the sample's Fermi level, and so lies several eV lower, so it's the distances between the lines here, the substrate's included, that compare with one. A shift is this line less the other, so that a positive one is a higher binding energy. Its initial-state part is the change in the depth of the shell's Kohn–Sham level without a hole, and its final-state part is the rest, which is negative where the hole is better screened. Satellites, multiplets and vibrations are left out.", "method": "Plane-wave PAW DFT in VASP 6.6.1, in r²SCAN, HSE06 and PBEsol, all on that one structure, with a cutoff of 450 eV, real-space projectors, Gaussian smearing of 0.05 eV, the Γ point, and the Coulomb kernel cut off across the vacuum. The PAW files are Mg_GW, O, Ru, C and H. Each energy is the difference of two self-consistent total energies, with and without the hole (ΔSCF). The hole is spherical and has no spin, and the rest of the core is frozen. The runs have no spin. The electron leaves the slab. Our own classical correction turns the thin slab, with a hole in every cell, into a thick solid with one hole. It treats the hole as a charge in a layered dielectric (after Komsa and Pasquarello, Phys. Rev. Lett. 110, 095505, 2013), whose permittivity is the slab's own answer to a field in r²SCAN. With a hole the bands' fillings are held, with few or no empty bands, so VASP's warnings of too few bands and of their order are expected. The energy is minimised until a step gains under 3 meV, or for at most 16 steps (twice, if those still gain over 30), in PBEsol from the ground state's orbitals, and then in each other functional from the last one's. That aims at the state which grows out of the ground state, though where the hole pulls an empty level down, electrons can drift into it. Charges are Bader's, from critic2, and count the hole's own. They're only a rough guide to a shift, since a hole makes its atom's basin swell, and the border between two atoms of one element moves easily. So a species' gain of Bader electrons overstates what the hole draws from the slab, most of all where its atom is bonded to the surface. A bond here is a distance within about 0.4 Å of the sum of two covalent radii.", "scale": "The calculation gives only differences, so each functional is made to match one measured line of each element, which no shift depends on: Ru 3d5/2 at 280 eV from the Fermi level in ruthenium (as given by the X-Ray Data Booklet), with HSE06 made to match r²SCAN on RuCp2 gas instead; C 1s at 290.84 eV in CH4 gas (as given by Wang and Chong, 2025); Mg 2p3/2 at 49.5 eV from the Fermi level in magnesium (as given by the X-Ray Data Booklet), with HSE06 made to match r²SCAN on MgCp2 gas instead; O 1s at 539.9 eV in H2O gas (as given by Ozaki et al., 2016). ", "known_errors": "Our lab check was on OH, water and small molecules on oxides, half of them on TiO₂. r²SCAN missed 14 measured shifts between two lines of one element in one sample by 0.30 eV on average, or 11% of their mean size (HSE06 by 0.31 eV and PBEsol by 0.29 eV), and by 1.1 at most, and had the right sign in 14 of the 14 of 0.2 eV or more. It missed 4 distances between lines of unlike elements by 0.34 eV on average, or 0.16% (HSE06 by 0.26 eV and PBEsol by 0.53 eV), and by 0.5 at most. That met our own marks. It had no case like this one, with such a species on this sort of substrate, so these values' errors may be larger. A transition metal's own line in a compound is less sure: r²SCAN missed 6 measured shifts of Ti, Cr, Fe and Co between gases by 0.45 eV on average, or 18% (HSE06 by 0.30 eV). The scale of Ru and Mg is set in a metallic crystal, and carries over to other materials less well. On such scales r²SCAN's binding energies of gases were off from measurements by -0.1 to +0.1 eV for Sn, -1.2 to -0.3 eV for Ti, -1.1 to -0.3 eV for Cr, +0.3 to +0.4 eV for Fe and +0.2 to +0.9 eV for Co (at most 0.3%), and no other element was tested. A distance between such a line and another element's has that error too, and shifts between like compounds should be surer. On the molecules by which we chose the PAW files, r²SCAN's shifts differed on average from those of all-electron PySCF, whose whole core relaxes, by 0.34 eV for Ru (5%; 3 molecules; 0.07 eV in the final-state part alone), 0.05 eV for C (1%; 10 molecules; 0.03 eV in the final-state part alone), 0.29 eV for Mg (12%; 4 molecules; 0.07 eV in the final-state part alone) and 0.03 eV for O (2%; 8 molecules; 0.05 eV in the final-state part alone). In tests on a few insulators and semiconductors, a line moved by 0.03 eV on average and 0.16 at most with the holes twice as far apart, at the same coverage (21 holes, in PBEsol); by 0.03 eV on average and 0.10 at most with a thicker slab (9 holes, in PBEsol); by 0.01 eV on average and 0.08 at most with a finer k-mesh (15 holes, in PBEsol); by 0.03 eV on average and 0.13 at most with a cutoff of 600 eV and exact projectors (9 holes, in r²SCAN). Between our thin slabs of one compound, the distance of the substrate's own lines from each other varies by up to about 0.4 eV (0.7 in SrTiO₃). No shift of a surface species from a free molecule was checked against measurements, and such a one also has the error of the face's vacuum level. The lines are for this coverage, and include the field of the species in the other cells. In three PBEsol tests outside metals, a quarter of the coverage moved a line by 0.14 to 0.37 eV, or 14 to 27% of the species' change to the vacuum level. A line also depends on its structure: bonds 0.02 Å shorter moved one molecule's Hf 4f by 0.22 eV.", "substrate": {"about": "Its own lines are of a hole on one atom near the clean slab's middle, which is only 2 Å under its outermost atoms, moved by their initial-state shifts to the mean of that element's atoms there.", "binding_energy_eV": {"Mg 2p3/2": {"r²SCAN": 53.14, "HSE06": 53.14, "PBEsol": 53.01}, "O 1s": {"r²SCAN": 533.87, "HSE06": 533.69, "PBEsol": 534.04}}, "electronic_permittivity_in_the_slab's_middle_in_r²SCAN": 3.1, "change_of_the_vacuum_level_from_the_clean_face's_in_r²SCAN_eV": -0.13}, "lines": [{"line": "Ru 3d5/2", "atom": "Ru1", "which_is": "Ru in Ru(EtCp)2 (which has no bond to the surface), bonded to 10 C", "atoms_like_it_with_itself": 1, "bond_lengths_ang": {"C": "2.17 to 2.20"}, "height_over_the_clean_face's_outermost_heavy_atom_ang": 4.2, "binding_energy_eV": {"r²SCAN": 284.87, "HSE06": 284.84, "PBEsol": 284.76}, "shifts": [{"from": "free Ru(EtCp)2's Ru bonded to 10 C", "eV": {"r²SCAN": -0.62, "HSE06": -0.64, "PBEsol": -0.67}, "initial-state_part_in_r²SCAN_eV": 0.06, "final-state_part_in_r²SCAN_eV": -0.68}], "in_r²SCAN": {"bader_charge_without_and_with_the_hole_e": [0.58, 0.37], "species'_gain_of_bader_electrons_with_the_hole": 0.07, "correction_for_the_hole's_images_already_included_eV": 2.46}}, {"line": "C 1s", "atom": "C2", "which_is": "C in Ru(EtCp)2 (which has no bond to the surface), bonded to H, 2 C and Ru", "atoms_like_it_with_itself": 8, "bond_lengths_ang": {"H": [1.08], "C": [1.43, 1.43], "Ru": [2.17]}, "height_over_the_clean_face's_outermost_heavy_atom_ang": 5.4, "binding_energy_eV": {"r²SCAN": 289.21, "HSE06": 289.26, "PBEsol": 289.29}, "shifts": [{"from": "free Ru(EtCp)2's C bonded to H, 2 C and Ru (the mean of 8 such atoms, at 289.82 eV in r²SCAN, which lie from 289.76 to 289.88)", "eV": {"r²SCAN": -0.61, "HSE06": -0.64, "PBEsol": -0.66}, "initial-state_part_in_r²SCAN_eV": 0.04, "final-state_part_in_r²SCAN_eV": -0.65}], "in_r²SCAN": {"bader_charge_without_and_with_the_hole_e": [-0.14, -1.23], "species'_gain_of_bader_electrons_with_the_hole": 0.07, "range_of_the_like_atoms'_initial-state_shifts_from_this_one_eV": [-0.15, 0.07], "correction_for_the_hole's_images_already_included_eV": 2.52}}, {"line": "C 1s", "atom": "C3", "which_is": "C in Ru(EtCp)2 (which has no bond to the surface), bonded to 3 C and Ru", "atoms_like_it_with_itself": 2, "bond_lengths_ang": {"C": [1.43, 1.43, 1.5], "Ru": [2.2]}, "height_over_the_clean_face's_outermost_heavy_atom_ang": 4.3, "binding_energy_eV": {"r²SCAN": 289.31, "HSE06": 289.39, "PBEsol": 289.43}, "shifts": [{"from": "free Ru(EtCp)2's C bonded to 3 C and Ru", "eV": {"r²SCAN": -0.65, "HSE06": -0.67, "PBEsol": -0.7}, "initial-state_part_in_r²SCAN_eV": 0.05, "final-state_part_in_r²SCAN_eV": -0.7}], "in_r²SCAN": {"bader_charge_without_and_with_the_hole_e": [-0.17, -1.21], "species'_gain_of_bader_electrons_with_the_hole": 0.07, "correction_for_the_hole's_images_already_included_eV": 2.46}}, {"line": "C 1s", "atom": "C4", "which_is": "C in Ru(EtCp)2 (which has no bond to the surface), bonded to 3 H and C", "atoms_like_it_with_itself": 2, "bond_lengths_ang": {"H": [1.09, 1.09, 1.1], "C": [1.52]}, "height_over_the_clean_face's_outermost_heavy_atom_ang": 3.1, "binding_energy_eV": {"r²SCAN": 289.5, "HSE06": 289.51, "PBEsol": 289.45}, "shifts": [{"from": "free Ru(EtCp)2's C bonded to 3 H and C", "eV": {"r²SCAN": -0.77, "HSE06": -0.78, "PBEsol": -0.83}, "initial-state_part_in_r²SCAN_eV": 0.16, "final-state_part_in_r²SCAN_eV": -0.93}], "in_r²SCAN": {"bader_charge_without_and_with_the_hole_e": [0.03, -1.1], "species'_gain_of_bader_electrons_with_the_hole": 0.08, "correction_for_the_hole's_images_already_included_eV": 2.36}}, {"line": "C 1s", "atom": "C5", "which_is": "C in Ru(EtCp)2 (which has no bond to the surface), bonded to 2 H and 2 C", "atoms_like_it_with_itself": 2, "bond_lengths_ang": {"H": [1.09, 1.1], "C": [1.5, 1.52]}, "height_over_the_clean_face's_outermost_heavy_atom_ang": 4.5, "binding_energy_eV": {"r²SCAN": 289.86, "HSE06": 289.88, "PBEsol": 289.86}, "shifts": [{"from": "free Ru(EtCp)2's C bonded to 2 H and 2 C", "eV": {"r²SCAN": -0.57, "HSE06": -0.59, "PBEsol": -0.62}, "initial-state_part_in_r²SCAN_eV": 0.13, "final-state_part_in_r²SCAN_eV": -0.7}], "in_r²SCAN": {"bader_charge_without_and_with_the_hole_e": [0.22, -1.07], "species'_gain_of_bader_electrons_with_the_hole": 0.07, "correction_for_the_hole's_images_already_included_eV": 2.47}}], "agreement_of_the_functionals": {"shifts_whose_sign_they_agree_on": 5, "shifts_whose_sign_they_disagree_on": 0, "their_mean_span": "0.05 eV, or 8% of the shifts' mean size"}, "structure": {"about": "In Å, with z along the outward normal. The atoms with lines are numbered, and the rest of the species and the slab's nearest atoms follow.", "cell_ang": [[11.866, 0.0, 0.0], [0.0, 11.866, 0.0], [0.0, 0.0, 21.0]], "atoms": ["Ru1 0.00 0.00 0.00", "C2 1.06 1.46 1.21", "C3 -2.15 -0.46 0.13", "C4 -3.83 1.00 -1.08", "C5 -3.30 0.50 0.26", "C 1.00 1.62 -1.09", "C 0.44 2.15 0.12", "C -0.51 3.30 0.24", "C -1.03 3.81 -1.10", "C 1.99 0.52 0.68", "C 1.95 0.61 -0.74", "H 0.76 1.95 -2.09", "H -1.35 3.01 0.88", "H -0.01 4.12 0.76", "H -0.22 4.23 -1.70", "H -1.77 4.61 -0.96", "H -1.51 3.01 -1.67", "H 0.86 1.63 2.26", "H 2.62 -0.15 1.26", "H 2.55 0.03 -1.43", "C -1.44 -1.07 1.22", "C -1.62 -1.01 -1.08", "C -0.60 -1.96 -0.74", "C -0.50 -2.00 0.68", "H -1.61 -0.88 2.27", "H -4.11 -0.01 0.80", "H -3.00 1.34 0.88", "H -4.26 0.18 -1.66", "H -3.04 1.47 -1.67", "H -4.62 1.74 -0.93", "H -1.96 -0.77 -2.08", "H -0.02 -2.55 -1.44", "H 0.18 -2.62 1.25", "O 0.57 2.32 -4.23", "O -2.40 -0.65 -4.23", "Mg -0.92 3.80 -4.24", "Mg -3.88 0.84 -4.24", "O -2.39 2.31 -4.21", "Mg 2.06 0.83 -4.26", "Mg -0.91 -2.14 -4.26", "O 0.57 5.28 -4.21", "Mg -0.91 0.83 -4.25", "O -5.36 -0.65 -4.21", "O 0.57 -3.62 -4.20", "O 3.54 -0.65 -4.20", "Mg 2.06 3.80 -4.26", "Mg -3.88 -2.14 -4.26", "O 0.57 -0.65 -4.23", "O -2.40 5.28 -4.21", "O -5.36 2.32 -4.21", "Mg 2.05 -2.13 -4.25", "O 3.54 2.32 -4.22", "Mg -3.88 3.80 -4.25", "O -2.39 -3.62 -4.21"]}, "run_times": ["the ground state of a slab in VASP, in PBEsol and then r²SCAN and then HSE06, with its answer to a field (129 atoms): 728 s on 16 vCPUs (Intel Xeon).", "a core hole of a slab in VASP, in PBEsol and then r²SCAN and then HSE06, 5 runs (129 atoms): 410 to 824 s each on 16 vCPUs (AMD EPYC, Intel Xeon)."]}